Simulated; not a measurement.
{"formula": "C12H8Cl6O2", "space_group": "P-1", "property": "relaxed structure and formation energy", "method": {"name": "r²SCAN+rVV10", "program": "dft", "known_error": "On molecular and organic crystals with hydrogen in our tests, none with a Hubbard U, it put 14 formation energies 0.1 eV per atom below their measured enthalpies, and made volumes 5% too small, on average. Its competing phases and elements may have used any of our builds. Put on one zero, their energies agreed within 0.13 meV per atom in nine of ten, but about one magnetic run in fifty ended in another state."}, "notes": ["The hull is built from a list of measured and predicted phases of these elements, in the same method. Most of those were relaxed by a learned potential and then loosely by DFT, which in a few left the potential's cell as it was.", "The formation energy leaves out zero-point energy, which matters with so much hydrogen.", "The cohesive energy is relative to free atoms, and not to free molecules.", "An organic compound can lie far above the hull and still keep, since its bonds change only over high barriers.", "The groups are judged by their atoms' distances, and leave out bonds to metals.", "A label such as C1 counts that element's sites, in the structure's order.", "The formation energy is relative to graphite, H₂ molecules, O₂ molecules and Cl₂ molecules.", "Our list of phases has no other structure of this formula, so none was compared.", "In a crystal of molecules, the gap in r²SCAN+rVV10 was typically 35 to 45% narrower than by G₀W₀ in our tests."], "structure": {"cell": {"a": 7.881, "b": 8.202, "c": 11.362, "alpha": 89.74, "beta": 85.89, "gamma": 76.08}, "sites": [["C", "2i", 0.0265, 0.3206, 0.3027], ["C", "2i", 0.0892, 0.1418, 0.2561], ["C", "2i", 0.1337, 0.4091, 0.2519], ["C", "2i", 0.1543, 0.1763, 0.1279], ["C", "2i", 0.2666, 0.0635, 0.3114], ["C", "2i", 0.268, 0.0971, 0.4402], ["C", "2i", 0.2709, 0.2888, 0.1723], ["C", "2i", 0.3339, 0.274, 0.7808], ["C", "2i", 0.3757, 0.1957, 0.4612], ["C", "2i", 0.3936, 0.1648, 0.2513], ["C", "2i", 0.4146, 0.2506, 0.5772], ["C", "2i", 0.4682, 0.2449, 0.3515], ["H", "2i", 0.1917, 0.0454, 0.5071], ["H", "2i", 0.2428, 0.2297, 0.8418], ["H", "2i", 0.3039, 0.9293, 0.2897], ["H", "2i", 0.3005, 0.4109, 0.7788], ["H", "2i", 0.3904, 0.8051, 0.6473], ["H", "2i", 0.4482, 0.3814, 0.3454], ["H", "2i", 0.4678, 0.23, 0.8064], ["H", "2i", 0.4966, 0.0845, 0.1941], ["O", "2i", 0.3149, 0.2067, 0.667], ["O", "2i", 0.4744, 0.6723, 0.4097], ["Cl", "2i", 0.0141, 0.7162, 0.959], ["Cl", "2i", 0.0646, 0.9814, 0.7309], ["Cl", "2i", 0.1357, 0.6212, 0.5895], ["Cl", "2i", 0.1309, 0.6129, 0.2739], ["Cl", "2i", 0.2736, 0.9927, 0.0502], ["Cl", "2i", 0.3823, 0.3831, 0.0624]], "relaxed_in": "r²SCAN+rVV10", "before_relaxation": {"source": "a measured one from the Crystallography Open Database", "space_group": "P-1", "cell": {"a": 7.976, "b": 8.319, "c": 11.455, "alpha": 89.52, "beta": 85.48, "gamma": 77.28}, "sites": [["C", "2i", 0.03, 0.3179, 0.3034], ["C", "2i", 0.0903, 0.1418, 0.2581], ["C", "2i", 0.1363, 0.4057, 0.2523], ["C", "2i", 0.1551, 0.1763, 0.1309], ["C", "2i", 0.2629, 0.0669, 0.3126], ["C", "2i", 0.2637, 0.0974, 0.4427], ["C", "2i", 0.2709, 0.2884, 0.1736], ["C", "2i", 0.3361, 0.2752, 0.7776], ["C", "2i", 0.3767, 0.1998, 0.4598], ["C", "2i", 0.3894, 0.1685, 0.2529], ["C", "2i", 0.4165, 0.2563, 0.5746], ["C", "2i", 0.46, 0.2483, 0.3523], ["H", "2i", 0.198, 0.0539, 0.5028], ["H", "2i", 0.2569, 0.2378, 0.8361], ["H", "2i", 0.3026, 0.947, 0.2931], ["H", "2i", 0.3099, 0.3959, 0.7763], ["H", "2i", 0.4134, 0.7909, 0.6489], ["H", "2i", 0.4327, 0.3698, 0.3449], ["H", "2i", 0.4551, 0.2344, 0.7978], ["H", "2i", 0.4852, 0.0947, 0.2045], ["O", "2i", 0.3161, 0.2125, 0.6634], ["O", "2i", 0.4737, 0.668, 0.4129], ["Cl", "2i", 0.009, 0.7207, 0.9558], ["Cl", "2i", 0.0634, 0.9798, 0.7281], ["Cl", "2i", 0.1325, 0.6235, 0.591], ["Cl", "2i", 0.1356, 0.607, 0.2732], ["Cl", "2i", 0.2707, 0.9976, 0.0537], ["Cl", "2i", 0.3815, 0.3816, 0.0636]]}}, "values": {"formation_energy_eV_per_atom": -0.202, "energy_above_hull_meV_per_atom": 270, "cohesive_energy_eV_per_atom": 4.66, "band_gap_eV": 3.49, "gap_is_direct": false, "least_direct_gap_eV": 3.52, "density_g_per_cm3": 1.85, "volume_Å3_per_atom": 12.7, "magnetic_order": "none", "covalent_groups_of_non_metals_per_formula_unit": {"C12H8Cl6O2": 1}, "dimensions_of_bonding": 0, "is_polar": false, "nearest_neighbours_Å": {"C–H": 1.08, "C–O": 1.21, "C–C": 1.34, "C–Cl": 1.69}, "neighbours": {"C1 and C3": "2 C (1 at 1.34 and 1 at 1.51 to 1.52 Å) (107° apart) and 1 Cl at 1.69 Å", "C2 and C7": "3 C at 1.51 to 1.57 Å and 1 Cl at 1.75 to 1.76 Å", "C4": "2 C at 1.56 Å (92° apart) and 2 Cl at 1.77 Å", "C5 and C10": "1 H at 1.09 Å and 3 C at 1.49 to 1.57 Å", "C6": "1 H at 1.08 Å and 2 C at 1.34 and 1.49 Å (C–C–C 112°)", "C8": "3 H at 1.09 Å and 1 O at 1.44 Å", "C9": "3 C (1 at 1.34, 1 at 1.47 and 1 at 1.50 Å)", "C11": "2 O at 1.21 and 1.34 Å and 1 C at 1.47 Å", "C12": "2 H at 1.09 Å (106° apart) and 2 C at 1.50 and 1.54 Å (C–C–C 104°)", "H1, H2, H3, H4, H5, H6, H7 and H8": "1 C at 1.08 to 1.09 Å", "O1": "2 C at 1.34 and 1.44 Å (115° apart)", "O2": "1 C at 1.21 Å", "Cl1, Cl2, Cl3, Cl4, Cl5 and Cl6": "1 C at 1.69 to 1.77 Å"}, "lowest_mixture_of_other_formulas": [{"formula": "C", "share_of_atoms": 0.411}, {"formula": "HCl", "space_group": "Cmc2_1", "share_of_atoms": 0.357, "formation_energy_eV_per_atom": -0.632, "structure_is_from": "the Materials Project"}, {"formula": "(H3O)Cl", "space_group": "R3m", "share_of_atoms": 0.179, "formation_energy_eV_per_atom": -0.969, "structure_is_from": "the Materials Project"}, {"formula": "CO2", "space_group": "Pa-3", "share_of_atoms": 0.054, "formation_energy_eV_per_atom": -1.384, "structure_is_from": "the Materials Project"}], "energy_above_that_mixture_meV_per_atom": 270}, "measured": ["Measured at 183 K: a = 7.976 Å, b = 8.319 Å, c = 11.455 Å, α = 89.52°, β = 85.48° and γ = 77.28° (Liu et al., Journal of the American Chemical Society, 2008; COD 4107380). The relaxed volume is 3.8% smaller. In the measured cell, the relaxed fractional coordinates put every atom but H within 0.07 Å of its measured place, and every H within 0.20 Å. A measured place of H is often rough, above all where it was found with X-rays, which hardly see H and put it too near the atom that it is bonded to."], "notes_on_the_results": {"notes": ["DFT reaches this structure both by itself and after a learned potential has taken the relaxation's first steps. No distortion of lower symmetry was looked for, except any that an order of spins or orbitals brings, so the crystal may be unstable against one.", "The strongest bonds, judged by their lengths, form separate C₁₂H₈O₂Cl₆ groups, and the shortest contact between those is H–H at 2.18 Å. Between atoms other than H it is O–Cl at 3.06 Å.", "No moments survive from a start with parallel spins.", "The band gap is indirect, from the zone-boundary point k = (0.5, 0, 0.5) to the zone-boundary point k = (0.5, 0.5, 0.5). The least direct gap lies at the zone-boundary point k = (0.5, 0.5, 0.5). Here k is in the reciprocal axes of the conventional cell."]}, "run_times": {"relaxation_and_ground_state": ["The learned potential PET-MAD, first guess at the structure, which DFT may not use (56 atoms): 45 s on 4 vCPUs (AMD EPYC).", "r²SCAN+rVV10 single point, 2 runs (56 atoms, 12 k-points, spin-polarised): 8 s each on 16 vCPUs (AMD EPYC).", "r²SCAN+rVV10 relaxation, 3 runs (56 atoms): from 13 s (12 k-points, 10 steps) to 54 s (60 k-points, 2 steps) on 16 vCPUs, summing to 1.7 min.", "r²SCAN+rVV10 single point with band energies, 3 runs (56 atoms, 12 k-points): from 16 s (bands at 15 k-points) to 53 s (bands at 66 k-points) on 16 vCPUs (Intel Xeon), summing to 96 s.", "Together these used 61 vCPU-minutes."]}}